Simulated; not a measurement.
{"formula": "Ba3Ni2O6", "space_group": "I4/mmm", "property": "magnetic ground state among collinear orders", "method": {"name": "r²SCAN+U (U = 2.4 eV on Ni)", "program": "dft", "known_error": "On oxides and halides with a U in our tests, it told rightly whether a magnet has a net moment or is an antiferromagnet in 158 of 184, missed measured ordered moments by 0.3 μB on average, and gave an order to 10 of 11 that really have none. Its competing phases and elements may have used any of our builds. Put on one zero, their energies agreed within 0.13 meV per atom in nine of ten, but about one magnetic run in fifty ended in another state."}, "notes": ["The moments are spins alone, and a site's is that within a sphere whose radius is about 0.4 of its atom's shortest bond.", "A label such as O1 counts that element's sites, in the structure's order."], "caution": "Some of these results are doubtful; see the notes after them.", "structure": {"cell": {"a": 3.942, "c": 21.496}, "sites": [["Ba", "2a", 0, 0, 0], ["Ba", "4e", 0, 0, 0.1811], ["Ni", "4e", 0, 0, 0.3967], ["O", "4e", 0, 0, 0.3073], ["O", "8g", 0, 0.5, 0.0881]], "relaxed_in": "r²SCAN+U (U = 2.4 eV on Ni)", "starting_structure": "a calculated one from the Open Quantum Materials Database"}, "values": {"magnetic_order": "antiferromagnetic", "kind_of_order_is_decided_in_this_method": false, "net_moment_μB_per_formula_unit": 0.0, "site_moments_μB": {"Ni": [1.27, -1.27], "O1": [0.07, -0.07], "O2": [0.16, -0.16]}, "list_of_orders": [{"order": "the ground state's order (spins opposed in none of the Ni–Ni pairs at 3.94 Å, all at 4.44 Å and none at 6.90 Å)", "energy_meV_per_magnetic_atom": -1.3}, {"order": "parallel spins", "energy_meV_per_magnetic_atom": 0}, {"order": "spins opposed in none of the Ni–Ni pairs at 3.94 Å, all at 4.44 Å and all at 6.90 Å", "energy_meV_per_magnetic_atom": 21}, {"order": "spins opposed in none of the Ni–Ni pairs at 3.94 Å, none at 4.44 Å and all at 6.90 Å", "energy_meV_per_magnetic_atom": 21}, {"order": "spins opposed in all of the Ni–Ni pairs at 3.94 Å, all at 4.44 Å and half at 6.90 Å", "energy_meV_per_magnetic_atom": 119}]}, "ground_state": {"method": "r²SCAN+U", "program": "dft", "energy_above_hull_meV_per_atom": 64}, "notes_on_the_results": {"notes": ["By their coarse meshes of k-points, the list's energies can be several meV off.", "The magnetic order is undecided, since the lowest states are too close to rank with confidence. One of them has a net moment of 2.0 μB per formula unit, and the values are for another. Spins are parallel out to 3.94 Å, and opposed in all of the Ni–Ni pairs at 4.44 Å and in none at 5.57 Å. The spins form (001) layers 4.4 to 6.3 Å apart, two up and two down. The pairs that O bridges at over 140° are Ni–O–Ni at 3.94 Å (161°), all parallel.", "This is the lowest state found from 14 collinear starts. The list's distances and energies, per Ni, are from rougher runs with fewer k-points, on the structure relaxed from parallel spins. With the full k-points, and relaxed only where that promised a gain, this state lies 0.4 meV per Ni below parallel spins. Relaxing this order promised next to no gain, so its structure is the one to which the parallel start relaxed. The list leaves out further states, from +64 up.", "The electrons with a U may settle in several states, and this is the lowest that a search found in this cell.", "The crystal comes out as a metal with its U, which suits insulators: a U favours moments, and an order of charges or orbitals that would open a gap can be missed."]}}